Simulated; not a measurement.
{"material": "amorphous SiO₂/largely crystalline HfO₂ with an oxide layer of 75% Eu and 25% Rb", "family": "dipole layers between amorphous silica and largely crystalline hafnia", "design": {"dopant": "Rb", "codopant": "Eu", "share": 75}, "added_cations_1e14_per_cm2": {"Eu": 5.44, "Rb": 1.81}, "method": "Learned potentials made this structure. NEP89 quenched the two films, and PET-MAD relaxed them, and then, with every mass set to 25 u, melted the middle of the stack at 5000 K, held it at 3200 K for 4.5 ps, cooled it to 1400 K in 9 ps and then to 100 K, and relaxed it. r²SCAN in VASP at 420 eV (PAW, Γ point, dipole correction) then relaxed it for up to 12 steps, towards 0.12 eV/Å. Atoms tagged 0 stayed where the potentials put them, and those tagged 2 moved as one body. A threshold shift is the vacuum step of a blank, which is the same stack with a layer of HfO₂, less this stack's. The learned potential is poor for open 4f shells, so it melted Y in place of Eu, and only the DFT relaxation tells the two apart. There Eu is trivalent, with its 4f electrons held in the core, so their levels are left out of the gap. Our DFT code has no PAW file of Eu, Gd or Yb with 4f in the core, so VASP calculated these cells. The undoped ones are our DFT code's.", "check_against_measurements": "This method missed its check: for six elements, differences between mean shifts were 0.32 V off, where 0.25 was allowed and predicting no change gives 0.44. That supports a large change's direction, and not its size. The other quantities are unchecked. No measured shift was compared for Eu. No measured shift was compared for Rb.", "limits": "There is no silicon channel, gate metal or fixed charge, and the layer was put at the interface by hand. The potentials have no explicit long-range electrostatics. PET-MAD's energies favour large dipoles more than r²SCAN's do, so it probably exaggerates differences between layers. The slab's free faces can set its gap. The melt's height is fixed by an assumed volume for each oxide, which the added thickness mostly repeats.", "note": "This is one small glass. Its step scatters from glass to glass by 0.6 to 1.2 V, depending on the layer, so only the mean of many is a prediction. A state's shares are of its weight inside VASP's PAW spheres, and another division would give other shares.", "zero_of_the_shifts": "The blank only adds HfO₂ to HfO₂, which should shift nothing, yet its vacuum step lies 0.26 ± 0.05 V from that of the stack with no layer, for an unknown cause. So the zero of these shifts is unsure by about that much, and those from the blank were mostly more negative than the measured ones.", "threshold_shift_of_all_cells_V": {"mean": -0.809, "standard_error": 0.083, "cells": 127, "mean_from_the_stack_with_no_layer": -0.547}, "r2SCAN": {"vacuum_step_hafnia_less_silica_eV": 1.127, "slab_gap_eV": 3.022, "highest_filled_state_shares": {"Si": 0.0, "O": 0.94, "Hf": 0.06, "Rb": 0.0, "Eu": 0.0}, "lowest_empty_state_shares": {"Si": 0.21, "O": 0.51, "Hf": 0.03, "Rb": 0.04, "Eu": 0.21}, "threshold_shift_V": -2.67, "largest_force_left_eV_per_angstrom": 0.088, "dopants": {"Eu": {"effective_coordination_number": 5.23, "oxygen_bond_angstrom": 2.302, "share_of_its_oxygens_on_Si": 0.22, "share_of_its_oxygens_on_Hf": 0.74}, "Rb": {"effective_coordination_number": 6.09, "oxygen_bond_angstrom": 3.003, "share_of_its_oxygens_on_Si": 0.64, "share_of_its_oxygens_on_Hf": 0.36}}, "Si_O_Si_bridges": 46, "oxygens_on_one_Si": 4, "O_O_bonds": 0}, "structure_from_the_learned_potentials": {"cell_angstrom": [10.5, 10.5, 29.0], "elements": "Si O Si Si Si O O O O Si O O Si O O O O O Si O O Si O O Si Si O Si O Si O O O O Si O O Si O Si O O O Si Si O Si Si Si O Si O O O Si O O O O O O O O Si O O O O O Si O O Hf O Hf O O O O O O Hf O O O Hf Hf O Hf O O Hf Hf Hf O O Hf O Hf O O Hf Hf Hf O Hf O O O Hf O O Hf Hf Hf O O O O O O Hf O O Hf O O O O O O O O O O Hf O O Hf Hf O O O O Rb O O O Eu Eu O Eu O Eu O O O O Rb Eu Eu O", "tags": "000010011100010000011100110110011101101110000110110000111001101111001000221212122212212122222111211121122122221122122121122111222221111112111111111111111111111111", "positions_angstrom": [[8.664, 9.329, 6.111], [10.185, 8.838, 6.05], [7.684, 6.596, 5.964], [7.259, 2.282, 8.39], [8.877, 8.526, 10.958], [2.057, 10.131, 6.032], [5.978, 1.662, 7.596], [2.789, 5.399, 11.062], [4.553, 7.027, 12.22], [2.78, 2.37, 8.954], [9.453, 3.037, 5.117], [3.985, 9.291, 7.507], [4.941, 5.082, 6.137], [10.244, 0.167, 9.122], [10.035, 4.465, 7.366], [1.264, 8.725, 8.096], [8.048, 9.364, 7.631], [1.68, 3.224, 8.163], [7.469, 8.053, 8.43], [3.428, 9.791, 12.5], [3.695, 7.36, 9.594], [1.856, 9.875, 12.122], [6.226, 5.941, 5.621], [8.746, 0.332, 5.5], [5.236, 4.362, 9.049], [4.082, 6.374, 10.867], [8.416, 2.32, 7.274], [9.207, 0.817, 10.19], [4.127, 3.206, 9.216], [5.539, 1.998, 6.05], [4.389, 0.881, 5.78], [0.571, 6.17, 12.241], [10.216, 8.208, 10.101], [7.826, 1.417, 9.632], [3.386, 0.126, 6.821], [2.109, 1.948, 10.354], [0.522, 4.929, 9.841], [2.026, 5.938, 5.984], [8.819, 10.132, 11.238], [4.841, 10.3, 11.511], [6.735, 3.686, 9.022], [6.88, 1.986, 5.128], [7.811, 8.13, 5.363], [4.512, 8.522, 8.808], [0.859, 4.606, 8.28], [9.962, 1.984, 11.023], [1.021, 2.129, 11.508], [1.22, 8.806, 6.474], [1.251, 5.054, 11.304], [5.256, 5.33, 10.338], [9.922, 4.499, 5.737], [8.8, 5.603, 5.342], [1.813, 5.718, 7.585], [5.887, 7.891, 8.29], [10.467, 7.432, 13.027], [1.117, 3.623, 12.097], [4.766, 1.391, 11.748], [4.932, 5.23, 7.741], [3.539, 5.602, 5.519], [1.771, 9.697, 10.519], [1.281, 0.873, 12.538], [0.9, 5.006, 5.221], [4.768, 9.679, 10.003], [0.655, 9.333, 9.418], [7.684, 8.033, 10.024], [5.923, 9.714, 12.529], [4.967, 3.49, 5.826], [1.839, 7.519, 5.731], [0.944, 8.757, 12.868], [8.409, 1.913, 5.703], [7.998, 6.759, 7.578], [3.024, 1.074, 8.065], [6.238, 5.19, 22.357], [7.35, 3.44, 22.067], [1.818, 10.332, 19.532], [10.071, 10.438, 21.869], [9.979, 6.461, 17.228], [7.68, 1.691, 23.881], [10.191, 7.171, 14.573], [4.872, 1.687, 23.833], [10.07, 3.433, 21.865], [3.574, 10.437, 23.456], [8.292, 2.664, 18.089], [2.102, 10.436, 22.064], [7.352, 10.442, 22.067], [2.557, 6.99, 19.864], [0.986, 1.687, 22.346], [6.27, 7.719, 17.404], [0.988, 8.687, 22.348], [2.43, 8.688, 23.878], [2.429, 1.69, 23.872], [8.826, 3.437, 23.454], [0.988, 5.186, 22.347], [1.688, 3.525, 19.526], [10.4, 10.15, 18.672], [6.158, 8.648, 20.275], [6.239, 8.691, 22.355], [2.397, 10.343, 17.584], [9.005, 0.813, 17.734], [1.706, 7.408, 18.024], [4.822, 10.44, 21.873], [6.283, 6.974, 19.271], [1.227, 2.828, 16.285], [8.825, 10.44, 23.456], [7.682, 5.188, 23.883], [6.946, 2.953, 16.447], [10.124, 1.688, 23.825], [4.872, 5.189, 23.831], [2.1, 6.937, 22.065], [6.236, 1.69, 22.356], [5.356, 2.794, 17.623], [3.354, 8.992, 19.768], [3.574, 6.936, 23.457], [3.572, 3.437, 23.456], [3.782, 1.25, 17.245], [10.069, 6.936, 21.865], [4.872, 8.687, 23.828], [4.27, 6.78, 18.821], [2.429, 5.187, 23.877], [6.258, 1.79, 20.289], [8.824, 8.939, 16.953], [8.828, 6.938, 23.456], [7.682, 8.694, 23.882], [1.196, 1.687, 20.206], [5.096, 3.36, 19.66], [6.333, 4.981, 19.928], [4.821, 6.938, 21.872], [10.124, 5.185, 23.822], [4.821, 3.438, 21.873], [2.101, 3.439, 22.06], [10.124, 8.683, 23.824], [10.262, 1.51, 16.251], [0.934, 8.472, 20.196], [1.243, 4.462, 15.286], [3.878, 1.311, 19.406], [6.683, 9.647, 16.63], [1.088, 5.391, 20.177], [7.35, 6.941, 22.072], [5.53, 0.008, 19.735], [9.984, 8.073, 18.527], [6.072, 2.796, 14.655], [4.94, 10.247, 15.396], [8.4, 6.962, 19.164], [7.34, 10.417, 18.563], [6.83, 3.606, 12.032], [3.246, 7.552, 15.419], [7.686, 4.846, 16.589], [7.574, 0.952, 16.149], [8.222, 6.958, 15.946], [4.898, 8.329, 13.948], [0.353, 3.798, 18.013], [1.349, 6.438, 15.938], [2.548, 2.757, 17.809], [4.602, 1.389, 14.011], [5.033, 10.148, 17.802], [2.957, 1.873, 15.439], [6.887, 8.365, 14.962], [3.452, 4.422, 19.717], [9.138, 10.496, 14.086], [8.993, 4.759, 18.49], [3.704, 8.398, 17.363], [9.001, 7.789, 12.376]]}, "structure_after_r2SCAN": {"cell_angstrom": [10.5, 10.5, 29.0], "elements": "Si O Si Si Si O O O O Si O O Si O O O O O Si O O Si O O Si Si O Si O Si O O O O Si O O Si O Si O O O Si Si O Si Si Si O Si O O O Si O O O O O O O O Si O O O O O Si O O Hf O Hf O O O O O O Hf O O O Hf Hf O Hf O O Hf Hf Hf O O Hf O Hf O O Hf Hf Hf O Hf O O O Hf O O Hf Hf Hf O O O O O O Hf O O Hf O O O O O O O O O O Hf O O Hf Hf O O O O Rb O O O Eu Eu O Eu O Eu O O O O Rb Eu Eu O", "tags": "000010011100010000011100110110011101101110000110110000111001101111001000221212122212212122222111211121122122221122122121122111222221111112111111111111111111111111", "positions_angstrom": [[8.664, 9.329, 6.111], [10.185, 8.838, 6.05], [7.684, 6.596, 5.964], [7.259, 2.282, 8.39], [8.896, 8.504, 10.971], [2.057, 10.131, 6.032], [5.978, 1.662, 7.596], [2.811, 5.373, 11.007], [4.588, 7.042, 12.155], [2.787, 2.371, 8.958], [9.453, 3.037, 5.117], [3.985, 9.291, 7.507], [4.941, 5.082, 6.137], [10.234, 0.154, 9.098], [10.035, 4.465, 7.366], [1.264, 8.725, 8.096], [8.048, 9.364, 7.631], [1.68, 3.224, 8.163], [7.469, 8.053, 8.43], [3.46, 9.788, 12.448], [3.693, 7.339, 9.553], [1.888, 9.866, 12.124], [6.226, 5.941, 5.621], [8.746, 0.332, 5.5], [5.249, 4.356, 9.046], [4.095, 6.364, 10.834], [8.416, 2.32, 7.274], [9.215, 0.807, 10.187], [4.147, 3.193, 9.175], [5.539, 1.998, 6.05], [4.389, 0.881, 5.78], [0.611, 6.177, 12.18], [10.213, 8.186, 10.074], [7.834, 1.412, 9.621], [3.386, 0.126, 6.821], [2.127, 1.95, 10.354], [0.511, 4.924, 9.831], [2.026, 5.938, 5.984], [8.839, 10.115, 11.227], [4.851, 10.319, 11.501], [6.754, 3.699, 8.986], [6.88, 1.986, 5.128], [7.811, 8.13, 5.363], [4.512, 8.522, 8.808], [0.859, 4.606, 8.28], [9.983, 1.979, 10.993], [1.038, 2.116, 11.513], [1.22, 8.806, 6.474], [1.277, 5.041, 11.28], [5.274, 5.316, 10.328], [9.922, 4.499, 5.737], [8.8, 5.603, 5.342], [1.813, 5.718, 7.585], [5.887, 7.891, 8.29], [10.53, 7.401, 13.045], [1.132, 3.62, 12.077], [4.802, 1.415, 11.672], [4.932, 5.23, 7.741], [3.539, 5.602, 5.519], [1.762, 9.696, 10.514], [1.281, 0.855, 12.527], [0.9, 5.006, 5.221], [4.794, 9.657, 9.998], [0.65, 9.326, 9.422], [7.697, 8.022, 10.024], [5.954, 9.802, 12.55], [4.967, 3.49, 5.826], [1.839, 7.519, 5.731], [0.991, 8.737, 12.87], [8.409, 1.913, 5.703], [7.998, 6.759, 7.578], [3.024, 1.074, 8.065], [6.536, 4.853, 22.345], [7.648, 3.103, 22.055], [2.107, 10.008, 19.567], [10.369, 10.1, 21.857], [10.251, 6.205, 17.267], [7.979, 1.354, 23.869], [10.325, 7.018, 14.568], [5.17, 1.35, 23.821], [10.368, 3.096, 21.853], [3.872, 10.1, 23.444], [8.606, 2.334, 18.136], [2.4, 10.099, 22.052], [7.65, 10.105, 22.055], [2.824, 6.638, 19.876], [1.285, 1.35, 22.334], [6.535, 7.453, 17.452], [1.286, 8.35, 22.337], [2.728, 8.351, 23.866], [2.727, 1.353, 23.86], [9.124, 3.1, 23.442], [1.286, 4.849, 22.335], [2.007, 3.189, 19.544], [10.707, 9.84, 18.698], [6.438, 8.334, 20.274], [6.537, 8.354, 22.343], [2.685, 10.047, 17.627], [9.306, 0.482, 17.778], [2.002, 7.047, 18.042], [5.12, 10.103, 21.861], [6.544, 6.654, 19.321], [1.488, 2.531, 16.338], [9.124, 10.102, 23.444], [7.981, 4.851, 23.871], [7.265, 2.675, 16.55], [10.422, 1.351, 23.813], [5.171, 4.852, 23.82], [2.398, 6.6, 22.053], [6.534, 1.353, 22.344], [5.645, 2.467, 17.642], [3.611, 8.646, 19.783], [3.873, 6.599, 23.445], [3.87, 3.1, 23.444], [4.062, 0.939, 17.263], [10.367, 6.599, 21.853], [5.17, 8.35, 23.816], [4.567, 6.436, 18.883], [2.727, 4.85, 23.866], [6.551, 1.474, 20.297], [9.078, 8.708, 17.026], [9.126, 6.6, 23.445], [7.98, 8.356, 23.87], [1.5, 1.356, 20.207], [5.389, 3.028, 19.691], [6.642, 4.654, 19.948], [5.119, 6.6, 21.86], [10.422, 4.848, 23.81], [5.119, 3.1, 21.861], [2.399, 3.102, 22.048], [10.422, 8.345, 23.813], [10.548, 1.191, 16.297], [1.21, 8.129, 20.191], [1.445, 4.128, 15.263], [4.182, 1.011, 19.427], [6.939, 9.429, 16.701], [1.366, 5.052, 20.169], [7.648, 6.604, 22.06], [5.817, -0.302, 19.769], [10.272, 7.788, 18.575], [6.509, 2.627, 14.679], [5.176, 10.13, 15.482], [8.649, 6.716, 19.147], [7.613, 10.145, 18.603], [7.004, 3.579, 12.044], [3.489, 7.307, 15.356], [7.926, 4.561, 16.788], [7.85, 0.681, 16.207], [8.377, 6.695, 16.097], [5.09, 8.227, 13.99], [0.664, 3.486, 18.036], [1.565, 6.16, 15.888], [2.837, 2.442, 17.828], [4.909, 1.301, 14.034], [5.307, 9.855, 17.854], [3.219, 1.636, 15.473], [7.089, 8.199, 14.994], [3.751, 4.093, 19.717], [9.302, 10.403, 14.129], [9.298, 4.446, 18.684], [4.001, 8.059, 17.395], [9.058, 7.769, 12.386]]}, "run_times": ["melt and quench of 2 cells with the learned potential PET-MAD, 64 runs (162 atoms): 2,958 to 5,435 s each on 4 vCPUs (AMD EPYC, Intel Xeon).", "r²SCAN relaxation in VASP, 127 runs (162 atoms): 1,085 to 6,194 s each on 16 vCPUs (AMD EPYC, Intel Xeon).", "HSE06 single point in VASP, 4 runs (162 atoms): 1,265 to 1,934 s each on 16 vCPUs (AMD EPYC, Intel Xeon)."]}